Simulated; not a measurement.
{"formula": "CsMnSeBr6", "space_group": "P1", "property": "effective masses", "method": {"name": "r²SCAN+U+rVV10 without spin–orbit coupling or phonons, as the bare bands' conductivity masses, averaged over each edge's carriers at 300 K", "program": "The DFT code and BoltzTraP2 26.3.1"}, "notes": ["A carrier's mass is the harmonic mean over directions.", "The distance to the next band is the least at one k-point, among the states within 0.1 eV of the edge.", "The moments are held in their order, which a real crystal may have lost at 300 K. Another order, even of nearly the same energy, can halve or double a heavy mass.", "These masses can depend strongly on the U, and with the same U two codes differed by a quarter in one of our tests. Real carriers in such a crystal may hop as small polarons, which are left out.", "The remaining notes are on the crystal's structure and ground state.", "In our tests on five chlorides and bromides, the gap in r²SCAN with a U was up to 1.5 eV too narrow.", "r²SCAN+U+rVV10 can choose the wrong magnetic order, or give one to a crystal that really has none."], "caution": "Some of these results are doubtful; see the notes after them.", "values": {"electron_mass_mₑ": 1.0, "electron_masses_by_direction_mₑ": {"at 5° from [101]": 0.36, "at 7° from [110]": 9.5, "at 9° from [1−1−1]": 33}, "electron_density_of_states_mass_mₑ": 2.7, "effective_density_of_conduction_states_at_300_K_per_cm3": 1.1e+20, "distance_to_the_next_conduction_band_of_its_spin_eV": 1.51, "hole_mass_mₑ": 3.5, "hole_masses_by_direction_mₑ": {"at 10° from [101]": 1.4, "at 14° from [10−1]": 9.2, "at 2° from the normal to the ac plane": 35}, "hole_density_of_states_mass_mₑ": 4.7, "effective_density_of_valence_states_at_300_K_per_cm3": 2.6e+20, "distance_to_the_next_valence_band_of_its_spin_eV": 0.1}, "structure": {"cell": {"a": 6.711, "b": 7.085, "c": 7.274, "alpha": 96.72, "beta": 93.71, "gamma": 117.26}, "sites": [["Cs", "1a", 0, 0, 0], ["Mn", "1a", 0.7354, 0.4746, 0.2853], ["Se", "1a", 0.3687, 0.5934, 0.6056], ["Br", "1a", 0.1207, 0.5592, 1.2134], ["Br", "1a", 0.4008, 0.2172, 0.4182], ["Br", "1a", 0.5604, 0.4387, 0.9582], ["Br", "1a", 0.4482, -0.0707, -0.2132], ["Br", "1a", 0.7921, -0.1771, 0.4781], ["Br", "1a", 0.9924, 0.4004, 0.6782]], "relaxed_in": "r²SCAN+U+rVV10 (U = 1.7 eV on Mn)", "starting_structure": "a calculated one from the Alexandria database"}, "ground_state": {"method": "r²SCAN+U+rVV10", "program": "dft", "energy_above_hull_meV_per_atom": 111, "magnetic_order": "antiferromagnetic"}, "notes_on_the_results": {"notes": ["HSE06 puts a band edge in another valley, so the masses may differ from these.", "The gap of these bands, 0.60 eV, is well under HSE06's, 1.16, but HSE06 can overstate the gaps of such compounds, so either may be the nearer.", "The magnetic cell is twice as large as the crystal's primitive cell. That folds the bands, so the next band can be the same one, brought from another wavevector.", "The remaining notes are on the crystal's structure and ground state.", "The crystal's relaxation moved far from the starting structure."], "on_the_method": {"known_error": "We have no test on magnets or on bands as narrow as its holes', whose masses depend strongly on the functional and the U, and whose real carriers often hop as small polarons."}}, "run_times": {"this_property": ["r²SCAN+U+rVV10 single point with band energies, 6 runs (18 atoms, 75 k-points, spin-polarised): from 62 s (bands at 122 k-points) to 4.1 min (bands at 320 k-points) on 16 vCPUs, summing to 15 min.", "BoltzTraP2, band interpolation and Boltzmann transport (18 atoms, 6 bands, 685 irreducible k-points): 31 s on 4 vCPUs (AMD EPYC).", "Together these used 4.2 vCPU-hours."]}}